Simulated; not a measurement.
{"material": "amorphous HfO₂", "defect": "Ga in place of Hf", "method": "These results are calculated by density functional theory, in the hybrid HSE06 unless a key names another functional. The film is modelled by 6 periodic cells, with no surface, which were chosen from 12 for a low energy and a wide gap. First the learned potential PET-MAD-S 1.6 quenched them from the melt at about 70 K/ps, with springs to keep hot anions from pairing. r²SCAN then aged each by keeping whichever of over 100 local disturbances lowered it, and r²SCAN+rVV10 relaxed it to zero stress. Plain r²SCAN then relaxed its atoms once more. Each site is a random Hf atom of a cell. The film only relaxes about the defect, and isn't melted or annealed with it, so an impurity that was there during growth may be bonded otherwise. Our plane-wave PAW DFT code relaxed each charge at fixed volume and spin, first in r²SCAN (500 eV) from distorted starts and from the neighbouring charges' structures, and then in HSE06 (450 eV) from the best of those, at Γ. Spin–orbit coupling and zero-point motion are left out. Charged cells have Kumagai and Oba's correction, and vertical levels that of Gake et al., both in our own code, with the film's dielectric constants from perturbation theory in r²SCAN, at Γ in one to three of its cells.", "known_error": "In our tests, mostly on vacancies, H and main-group guests in oxides and nitrides, a site's thermodynamic level in HSE06 moved by 0.05 eV in VASP at the same structures (root mean square), by 0.2 in a cell four times as large, and by 0.2 with 60% more starts, which moved a mean of six sites by 0.1. Most hardly moved, and a few by 1 eV or more. Those starts moved HSE06's vertical levels by 0.4 eV, and formation energies in both HSE06 and r²SCAN by 0.2, apart from two sites in Si₃N₄. Where we compared them, HSE06's gaps of such cells lay from about 1.5 eV under measured ones (SiO₂ and AlN) to about 1 over (Nb₂O₅), so whether a level near an edge is in a real film's gap isn't settled.", "check_against_measurements": "In HSE06, eleven vertical levels in amorphous oxides were 0.9 eV from measured absorption, photoemission and detrapping energies (root mean square), which misses our bar of 0.6, though an absorption also has the attraction that these leave out. The error in a change was 1.2 eV, against 2.1 for predicting none. HSE06's thermodynamic levels in two silicate glasses failed against redox potentials in melts: under 80% of pairs were in order, and changes were worse than predicting none. A melt compensates each charge and these cells don't, and the errors follow the defect's charge, by about 1 eV for each unit.", "definitions": "A level is the Fermi level at which two relaxed charges are equal in energy, whatever barrier lies between them. A vertical level keeps the atoms of its first charge, and has no attraction between electron and hole. Each method's edges are its own highest filled and lowest empty levels of the same cell with nothing added. They can be tail states, and they and the film's own traps can lie on the miscoordinated atoms that a fast quench leaves. U is the level at which a charge gains an electron less that at which it loses one. It is given only at sites where every carrier is on or beside the defect, and the spin on the Ga changes in both steps with no bond between anions made or broken, so its mean needn't be the difference of the mean levels. A carrier counts as spread if under about half of it lies in a sphere of 15 atoms' volume. So small a cell can't hold a shallow, hydrogen-like state. A state with no unpaired electron is spin-restricted. Each method has its own state of each charge, which is the lowest that it found, except that one with a spread carrier has to be 0.7 eV lower to count, and one with a carrier trapped elsewhere 0.5 eV. Charges that weren't tried can be lower, as the film itself can trap further carriers. A bond is any contact within 0.45 Å of the covalent radii's sum that no third atom bridges at over 80°. Formation energies have the Fermi level at the method's own valence edge, and exchange atoms with α-Ga and hcp Hf. They leave out what the glass itself gained, where undoing the defect shows a gain. If the Ga held all the change, its formal valence would be the charge plus 4. An atom's spin or share is that in its Voronoi cell.", "charges_tried": ["0", "−1", "−2", "−3"], "site": "2 of 6", "place_angstrom": [10.06, 5.91, 7.61], "bonds_of_the_Hf_that_was_there_in_r2scan": "O at 2.10, O at 2.11, O at 2.11, O at 2.15, O at 2.15, O at 2.28, O at 2.30 Å", "the_host_cells_atoms_by_number_of_bonds_in_r2scan": {"Hf": {"6": 9, "7": 20, "8": 6, "9": 1}, "O": {"2": 1, "3": 37, "4": 32, "5": 2}}, "structure_before_relaxing_made_from_the_r2scan_host": {"lattice_angstrom": [[10.716, 0.198, -0.135], [0.195, 10.856, 0.181], [-0.131, 0.181, 10.721]], "positions_angstrom": {"Hf1": [1.67, 3.96, 5.41], "Hf2": [6.84, 9.04, 3.73], "Hf3": [1.4, 0.49, 5.13], "Hf4": [10.37, 1.7, 2.47], "Hf5": [6.75, 5.89, 2.44], "Hf6": [5.94, 1.47, 8.75], "Hf7": [9.3, 11.17, 10.78], "Hf8": [9.34, 3.9, 4.69], "Hf9": [2.89, 4.46, 9.14], "Hf10": [5.9, 4.32, 7.35], "Hf11": [5.94, 4.17, 10.67], "Hf12": [2.96, 1.64, 7.52], "Hf13": [10.06, 9.2, 4.92], "Hf14": [5.26, 6.97, 9.06], "Hf15": [3.14, 9.58, 9.57], "Hf16": [7.66, 6.71, 5.67], "Hf17": [6.6, 9.41, 0.5], "Hf18": [2.44, 4.19, 1.81], "Hf19": [4.82, 9.37, 6.46], "Hf20": [9.97, 4.2, 0.06], "Hf21": [1.61, 8.99, 2.24], "Hf22": [10.19, 6.52, 2.88], "Hf23": [7.77, 9.19, 8.01], "Hf24": [6.88, 1.93, 2.2], "Hf25": [0.23, 10.12, 8.13], "Hf26": [4.4, 6.13, 4.87], "Hf27": [4.11, 7.13, 1.28], "Hf28": [2.0, 7.46, 6.84], "Hf29": [1.72, 1.21, 0.14], "Hf30": [8.98, 7.84, 10.76], "Hf31": [9.47, 2.66, 7.6], "Hf32": [4.57, 2.64, 4.63], "Hf33": [1.31, 6.86, 10.36], "Hf34": [4.22, 10.75, 2.73], "Hf35": [7.54, 0.67, 5.51], "O36": [5.91, 6.32, 6.53], "O37": [1.08, 9.46, 6.24], "O38": [8.3, 10.36, 4.19], "O39": [10.89, 7.74, 1.1], "O40": [1.42, 5.94, 8.25], "O41": [3.9, 3.96, 0.49], "O42": [8.36, 4.91, 6.44], "O43": [4.77, 8.72, 10.52], "O44": [1.63, 2.27, 1.87], "O45": [2.92, 12.92, 5.52], "O46": [9.86, 4.17, 8.78], "O47": [5.77, 6.01, 0.48], "O48": [3.08, 4.05, 3.8], "O49": [10.38, 2.18, 0.23], "O50": [2.34, 2.45, 9.4], "O51": [8.77, 2.79, 3.06], "O52": [10.02, 6.48, 9.68], "O53": [5.26, 10.09, 4.49], "O54": [4.22, 5.5, 7.98], "O55": [8.57, 6.46, 1.55], "O56": [6.48, 1.84, 4.32], "O57": [3.57, 8.38, 7.98], "O58": [6.67, 10.97, 7.29], "O59": [7.33, 10.84, 9.79], "O60": [0.13, 5.08, 4.43], "O61": [7.0, 8.8, 5.87], "O62": [0.42, 2.4, 4.34], "O63": [8.83, 2.14, 5.75], "O64": [1.35, 4.74, 10.56], "O65": [10.68, 10.97, 4.02], "O66": [6.36, 8.0, 1.96], "O67": [7.37, 2.75, 7.96], "O68": [8.59, 9.35, 1.06], "O69": [3.64, 8.67, 2.54], "O70": [2.53, 3.62, 7.25], "O71": [4.54, 1.8, 2.78], "O72": [8.55, 0.98, 1.52], "O73": [10.65, 4.05, 6.44], "O74": [2.51, 5.83, 5.66], "O75": [3.22, 0.0, 0.67], "O76": [6.55, 5.36, 8.98], "O77": [4.63, 5.95, 2.85], "O78": [8.79, 7.82, 4.11], "O79": [1.26, 8.44, 8.75], "O80": [4.18, 0.38, 8.78], "O81": [0.54, 10.55, 1.32], "O82": [3.32, 10.74, 6.54], "O83": [2.19, -0.24, 3.37], "O84": [8.21, 5.38, 3.88], "O85": [5.37, 4.34, 5.25], "O86": [2.31, 6.24, 1.68], "O87": [6.34, 3.89, 2.11], "O88": [6.27, 7.04, 4.18], "O89": [4.9, 2.24, 6.76], "O90": [5.87, 8.63, 8.04], "O91": [10.81, 4.87, 1.8], "O92": [6.27, 1.91, 0.17], "O93": [0.72, 1.14, 7.0], "O94": [8.09, 4.01, 0.23], "O95": [6.27, 10.57, 2.16], "O96": [10.72, 7.36, 6.23], "O97": [2.37, 8.43, 0.4], "O98": [3.75, 7.97, 5.53], "O99": [9.25, 10.14, 6.7], "O100": [8.51, 7.34, 7.49], "O101": [0.61, 8.02, 3.7], "O102": [9.55, 9.42, 9.36], "O103": [4.92, 3.32, 8.99], "O104": [7.22, 8.08, 9.89], "O105": [3.35, 6.57, 10.04], "O106": [1.63, 10.9, 9.43], "O107": [9.58, 1.03, 8.72], "Ga108": [10.06, 5.91, 7.61]}}, "gap_in_hse06_ev": 5.43, "gap_in_r2scan_ev": 4.33, "levels": [{"charges": "0/−1", "above_valence_edge_in_hse06_ev": 0.93, "below_conduction_edge_in_hse06_ev": 4.5, "above_valence_edge_in_r2scan_ev": 0.31, "notes_on_hse06": ["Here the spin changes on the atoms beside the Ga, and hardly on the Ga itself."]}, {"charges": "−1/−2", "above_valence_edge_in_hse06_ev": 4.8, "below_conduction_edge_in_hse06_ev": 0.63, "above_valence_edge_in_r2scan_ev": 3.96}, {"charges": "−2/−3", "above_valence_edge_in_hse06_ev": 4.11, "below_conduction_edge_in_hse06_ev": 1.32, "above_valence_edge_in_r2scan_ev": 3.39}, {"charges": "−1/−3", "above_valence_edge_in_hse06_ev": 4.46, "below_conduction_edge_in_hse06_ev": 0.97, "above_valence_edge_in_r2scan_ev": 3.67}], "vertical_levels": [{"from_charge": "0", "to_charge": "−1", "above_valence_edge_in_hse06_ev": 3.14, "below_conduction_edge_in_hse06_ev": 2.3}, {"from_charge": "−2", "to_charge": "−1", "above_valence_edge_in_hse06_ev": 3.23, "below_conduction_edge_in_hse06_ev": 2.2}, {"from_charge": "−2", "to_charge": "−3", "above_valence_edge_in_hse06_ev": 5.48, "below_conduction_edge_in_hse06_ev": -0.05, "notes_on_hse06": ["Here it lies within the conduction band."]}, {"from_charge": "−3", "to_charge": "−2", "above_valence_edge_in_hse06_ev": 2.78, "below_conduction_edge_in_hse06_ev": 2.65}], "u_by_charge_in_hse06_ev": {"−2": -0.69}, "states_in_hse06": [{"charge": "0", "unpaired_electrons": 1, "carriers": "on or beside the defect", "lowest_of_the_charges_tried_at_fermi_levels": "below 0.93 eV", "formation_energy_in_r2scan_ev": 7.34, "bonds_of_the_added_Ga": "O at 1.88, O at 1.91, O at 1.95, O at 2.00, O at 2.07 Å", "atoms_with_most_spin": [{"atom": "O96", "spin": 0.58, "from_the_added_atom_angstrom": 2.1, "bonds": "Ga at 2.07, Hf at 2.24, Hf at 2.46 Å"}, {"atom": "O100", "spin": 0.42, "from_the_added_atom_angstrom": 2.0, "bonds": "Ga at 1.95, Hf at 2.17, Hf at 2.23 Å"}], "other_minima": [{"uncorrected_energy_over_this_in_hse06_ev": 0.07, "unpaired_electrons": 1}, {"uncorrected_energy_over_this_in_hse06_ev": 0.27, "unpaired_electrons": 1, "carriers": "some trapped elsewhere in the film"}], "unpaired_electrons_tried_in_either_method": [1], "starts": {"HSE06": 3, "r²SCAN": 9}, "largest_force_ev_per_angstrom": 0.021, "relaxed_positions_of_atoms_that_moved_over_0.15_angstrom": {"Hf10": [6.11, 4.38, 7.33], "Hf13": [9.86, 9.17, 4.94], "Hf15": [3.07, 9.57, 9.73], "Hf16": [7.95, 6.56, 5.64], "Hf19": [4.78, 9.69, 6.7], "Hf21": [1.52, 9.02, 2.4], "Hf26": [4.57, 6.26, 5.06], "Hf28": [2.19, 7.57, 6.97], "O36": [6.16, 6.26, 6.5], "O37": [0.93, 9.2, 6.3], "O42": [8.1, 4.54, 6.27], "O46": [9.8, 4.31, 8.65], "O52": [10.1, 6.47, 9.82], "O53": [5.46, 10.07, 4.74], "O54": [4.25, 5.66, 7.95], "O55": [8.58, 6.34, 1.44], "O57": [3.64, 8.46, 8.13], "O58": [6.65, 10.79, 7.28], "O61": [7.73, 8.64, 5.84], "O62": [0.34, 2.24, 4.24], "O65": [10.69, 10.77, 3.88], "O67": [7.31, 2.6, 7.87], "O73": [10.66, 3.87, 6.31], "O77": [4.68, 6.02, 3.01], "O78": [8.81, 7.9, 3.73], "O80": [4.17, 0.22, 8.64], "O82": [3.05, 10.68, 6.55], "O84": [8.38, 5.41, 3.82], "O85": [5.09, 4.31, 5.45], "O88": [6.43, 7.03, 4.26], "O89": [4.78, 1.91, 6.71], "O90": [5.98, 8.45, 7.83], "O94": [8.06, 3.85, 0.17], "O96": [10.08, 7.03, 6.12], "O97": [2.35, 8.41, 0.57], "O98": [3.89, 8.06, 5.76], "O100": [8.66, 7.11, 7.68], "O101": [0.62, 7.92, 3.81], "Ga108": [10.23, 5.96, 7.89]}}, {"charge": "−1", "unpaired_electrons": 0, "lowest_of_the_charges_tried_at_fermi_levels": "above 0.93 eV and below 4.46 eV", "formation_energy_in_r2scan_ev": 7.65, "correction_included_in_hse06_ev": 0.31, "bonds_of_the_added_Ga": "O at 1.93, O at 1.94, O at 1.95, O at 1.98, O at 2.01 Å", "unpaired_electrons_tried_in_either_method": [0], "starts": {"HSE06": 1, "r²SCAN": 9}, "largest_force_ev_per_angstrom": 0.022, "relaxed_positions_of_atoms_that_moved_over_0.15_angstrom": {"Hf7": [9.31, 11.26, 10.65], "Hf16": [7.73, 6.53, 5.71], "Hf31": [9.22, 2.91, 7.59], "O42": [8.03, 4.55, 6.28], "O46": [9.78, 4.52, 8.61], "O49": [10.39, 2.21, 0.05], "O52": [10.1, 6.62, 9.77], "O62": [0.39, 2.26, 4.29], "O65": [10.74, 10.83, 3.95], "O67": [7.23, 2.78, 8.06], "O72": [8.54, 1.05, 1.38], "O73": [10.59, 3.81, 6.33], "O82": [3.45, 10.8, 6.39], "O93": [0.96, 0.99, 7.03], "O106": [1.48, 10.86, 9.59], "O107": [9.52, 1.14, 8.55], "Ga108": [10.21, 6.25, 7.86]}}, {"charge": "−2", "unpaired_electrons": 1, "carriers": "on or beside the defect", "formation_energy_in_r2scan_ev": 11.61, "correction_included_in_hse06_ev": 0.76, "bonds_of_the_added_Ga": "O at 2.05, O at 2.06, O at 2.08, O at 2.18, O at 2.21 Å", "atoms_with_most_spin": [{"atom": "Ga108", "spin": 0.45}], "unpaired_electrons_tried_in_either_method": [1], "starts": {"HSE06": 1, "r²SCAN": 12}, "largest_force_ev_per_angstrom": 0.027, "relaxed_positions_of_atoms_that_moved_over_0.15_angstrom": {"Hf8": [9.3, 3.73, 4.67], "Hf16": [7.8, 6.51, 5.76], "Hf31": [9.24, 2.8, 7.59], "O42": [7.97, 4.49, 6.27], "O51": [8.72, 2.65, 3.05], "O57": [3.52, 8.59, 7.95], "O63": [8.79, 1.95, 5.77], "O67": [7.25, 2.75, 8.09], "O73": [10.58, 3.73, 6.31], "O82": [3.47, 10.87, 6.35], "O84": [8.33, 5.32, 3.79], "O88": [6.4, 6.95, 4.24], "O93": [0.95, 1.02, 7.04], "O96": [10.8, 7.56, 6.26], "O106": [1.48, 10.86, 9.57], "O107": [9.53, 1.08, 8.59], "Ga108": [10.23, 6.06, 7.72]}}, {"charge": "−3", "unpaired_electrons": 0, "carriers": "on or beside the defect", "lowest_of_the_charges_tried_at_fermi_levels": "above 4.46 eV", "formation_energy_in_r2scan_ev": 14.99, "correction_included_in_hse06_ev": 1.37, "bonds_of_the_added_Ga": "O at 2.12, O at 2.16, O at 2.29, Hf at 2.96 Å", "other_minima": [{"uncorrected_energy_over_this_in_hse06_ev": 0.87, "unpaired_electrons": 2, "carriers": "some trapped elsewhere in the film"}], "unpaired_electrons_tried_in_either_method": [0, 2], "starts": {"HSE06": 2, "r²SCAN": 20}, "largest_force_ev_per_angstrom": 0.051, "relaxed_positions_of_atoms_that_moved_over_0.15_angstrom": {"Hf8": [9.29, 3.75, 4.7], "Hf14": [5.26, 7.04, 8.88], "Hf16": [7.88, 6.51, 5.87], "Hf23": [7.76, 9.36, 8.06], "Hf31": [9.22, 2.75, 7.62], "O36": [6.0, 6.42, 6.68], "O37": [1.17, 9.6, 6.22], "O42": [7.87, 4.45, 6.26], "O46": [10.06, 4.04, 8.79], "O47": [5.84, 6.0, 0.64], "O52": [10.06, 6.39, 9.81], "O53": [5.16, 9.94, 4.36], "O58": [6.85, 11.23, 7.47], "O59": [7.28, 10.9, 9.93], "O61": [6.89, 9.31, 5.9], "O63": [8.82, 1.97, 5.78], "O67": [7.27, 2.87, 8.23], "O73": [10.57, 3.72, 6.33], "O77": [4.66, 6.04, 2.97], "O78": [8.78, 7.79, 4.31], "O82": [3.47, 10.85, 6.43], "O84": [8.36, 5.35, 3.82], "O88": [6.41, 7.0, 4.37], "O90": [5.84, 8.84, 8.07], "O93": [0.95, 1.07, 7.03], "O96": [10.86, 7.63, 6.09], "O100": [8.32, 7.63, 7.41], "Ga108": [10.17, 5.79, 7.61]}}]}